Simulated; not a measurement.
{"formula": "NaCl·2H2O", "space_group": "P2_1/c", "property": "band gap", "method": {"name": "HSE06, without phonons or spin–orbit coupling, but for the values that name the coupling", "program": "dft"}, "notes": ["HSE06's band edges were sought on its k-mesh, at points where the ground state's bands lie at or near their edges, and where its own levels pointed to a narrower gap. So a place that symmetry doesn't fix is usually taken from those bands, and is only rough.", "Coordinates of k are in the reciprocal axes of the conventional cell."], "structure": {"cell": {"a": 6.281, "b": 10.021, "c": 6.423, "beta": 115.24}, "sites": [["Na", "4e", 0.0183, 0.1692, 0.4535], ["O", "4e", 0.2156, 0.6785, 0.8296], ["O", "4e", 0.2319, 0.0101, 0.7345], ["H", "4e", 0.2248, 0.5874, 0.7798], ["H", "4e", 0.2527, 0.0418, 0.8856], ["H", "4e", 0.3744, 0.6955, 0.9451], ["H", "4e", 0.386, 0.5212, 0.2536], ["Cl", "4e", 0.2904, 0.122, 0.2159]], "relaxed_in": "r²SCAN+rVV10", "starting_structure": "a measured one from the Crystallography Open Database"}, "values": {"band_gap_eV": 6.63, "gap_type": "indirect, but nearly direct", "valence_top_at": "near k = (0.32, 0, −0.2)", "conduction_bottom_at": "Γ", "least_direct_gap_eV": 6.66, "least_direct_gap_at": "Γ", "band_gap_with_spin_orbit_eV": 6.62}, "ground_state": {"method": "r²SCAN+rVV10", "program": "dft", "energy_above_hull_meV_per_atom": 6, "band_gap_eV": 5.69, "magnetic_order": "none"}, "notes_on_the_results": {"notes": ["The gap with spin–orbit coupling is HSE06's, less the 0.01 eV that the coupling takes from the gap in r²SCAN on this structure."], "on_the_method": {"known_error": "In our tests on 19 crystals other than halides to which it gave over 6 eV, HSE06 missed the measured gap, mostly an edge of absorption, by 0.65 eV on average, and was usually too narrow."}}, "run_times": {"this_property": ["HSE06 single point with band energies (32 atoms, 18 k-points, bands at 7 k-points): 26 s on 16 vCPUs (AMD EPYC).", "r²SCAN single point (32 atoms, 32 k-points): 15 s on 4 vCPUs (AMD EPYC).", "r²SCAN single point (32 atoms, 108 k-points): 8 s on 16 vCPUs (AMD EPYC).", "r²SCAN single point with band energies, 3 runs (32 atoms, 32 k-points): from 6 s (bands at 10 k-points) to 17 s (bands at 87 k-points) on 16 vCPUs (AMD EPYC), summing to 31 s.", "r²SCAN+SOC single point with band energies (32 atoms, 32 k-points, with a search for the band edges over many further k-points): 13 s on 16 vCPUs (AMD EPYC).", "Together these used 22 vCPU-minutes.", "Of these, the runs added for a study of the band edges with spin–orbit coupling (methods run: r²SCAN, r²SCAN+SOC) used 15 vCPU-minutes.", "A calculation may also rest on runs that weren't added for it."]}}